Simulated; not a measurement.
{"formula": "FeScO3", "space_group": "R3c", "property": "quasiparticle band gap", "method": {"name": "G₀W₀ from r²SCAN, without phonons or spin–orbit coupling, but for the values that name the coupling", "program": "VASP 6.6.1", "known_error": "In our tests on 16 magnetic insulators of 3d metals, G₀W₀ from r²SCAN missed the measured gap, mostly an optical one, by 0.35 eV on average and by 1.1 at worst, and was usually too narrow."}, "notes": ["The d orbitals of Fe are filled as in the ground state, but neither r²SCAN nor G₀W₀ has a U.", "Excitations within a partly filled d shell can absorb light far below this gap.", "VASP gives the quasiparticle levels, in the ground state's magnetic order, and our own scripts extrapolate them in k-points and basis and interpolate them between k-points.", "Coordinates of k are in the reciprocal axes of the conventional cell.", "The remaining notes are on the crystal's structure and ground state.", "The measured crystal that matches it was made under high pressure, and may be only metastable at normal pressure.", "Another structure of this formula, one from the Materials Project in space group P6_3cm, lies 8 meV per atom below the crystal.", "A real form can lie above another if it is made at high pressure or temperature. DFT can also misrank two forms, as r²SCAN puts rutile above anatase, and hcp Co above bcc.", "r²SCAN+U can choose the wrong magnetic order, or give one to a crystal that really has none."], "caution": "Some of these results are doubtful; see the notes after them.", "values": {"band_gap_eV": 3.22, "gap_type": "indirect, but nearly direct", "valence_top_at": "near k = (0.35, 0.04, 0.46)", "conduction_bottom_at": "zone-boundary point k = (0, 0.5, 1)", "least_direct_gap_eV": 3.28, "least_direct_gap_at": "near k = (0.25, 0.21, 0.38)", "numerical_error_eV": 0.07, "band_gap_with_spin_orbit_eV": 3.22, "band_gap_in_r²SCAN_eV": 2.06, "quasiparticle_weight_at_valence_top": 0.72, "quasiparticle_weight_at_conduction_bottom": 0.63}, "structure": {"cell": {"a": 5.202, "c": 13.935}, "sites": [["Fe", "6a", 0, 0, 0], ["Sc", "6a", 0, 0, 0.2113], ["O", "18b", 0.0194, 0.3104, 0.1036]], "relaxed_in": "r²SCAN+U (U = 2.5 eV on Fe)", "starting_structure": "a measured one from the Crystallography Open Database"}, "ground_state": {"method": "r²SCAN+U", "program": "our DFT code", "energy_above_hull_meV_per_atom": 31, "band_gap_eV": 2.97, "magnetic_order": "antiferromagnetic"}, "notes_on_the_results": {"notes": ["Other k-points, in another valley or along a flat band, lie so near an edge in energy that whether the gap is direct is too close to tell.", "By their charge within the atoms' spheres, at the nearest k-points that were calculated, the states at the top are 47% O p and 36% Fe d, and those at the bottom 78% Fe d. In these runs r²SCAN's own gap is 2.06 eV. The electrons' permittivity ε∞, in the RPA on r²SCAN's orbitals, is 6.0 on the finest mesh. The quasiparticles' weights Z are 0.72 at the top and 0.63 at the bottom.", "Convergence: meshes of 8 and 16 k-points, with the screening and the empty bands cut off at 100 eV, put the two edge states 3.53 eV apart. Extrapolating the mesh changes that by 0.00 eV, and extrapolating the basis by −0.30 eV. These steps are numerical, and only their sum is G₀W₀'s gap. The basis's effect was found on a coarse mesh, with cutoffs of up to 400 eV, and carried to these states by a fit on their orbitals. The gap's numerical error is about ±0.07 eV, mostly from the basis.", "With spin–orbit coupling and the spins along c, the gap is 3.22 eV. The shifts are those of like states in PBEsol+U, at the edges' k-points and others near them in energy. They are found in a fixed potential, so any reordering of the d orbitals is left out. Self-consistent r²SCAN+U was tried first, but didn't finish, or didn't reach this state or find its like levels."]}, "run_times": {"this_property": ["VASP, G₀W₀@r²SCAN quasiparticle energies with ground states in r²SCAN+U and r²SCAN, 4 runs (10 atoms, spin-polarised): from 2.0 min (4 k-points, 288 bands, 100 eV screening cutoff) to 11 min (4 k-points, 1,088 bands, 260 eV screening cutoff) on 16 vCPUs, summing to 20 min.", "VASP, G₀W₀@r²SCAN quasiparticle energies with ground states in r²SCAN+U and r²SCAN (10 atoms, 4 k-points, 2,016 bands, 400 eV screening cutoff, spin-polarised): 22 min on 32 vCPUs (AMD EPYC).", "VASP, r²SCAN+U band energies with and without spin–orbit coupling, including ground states in r²SCAN+U and r²SCAN, with its SCF unconverged (10 atoms, 4 k-points, spin-polarised): 15 min on 16 vCPUs (AMD EPYC).", "VASP, PBEsol+U band energies with and without spin–orbit coupling, including ground states in r²SCAN+U, r²SCAN and PBEsol+U (10 atoms, 4 k-points, spin-polarised): 2.9 min on 16 vCPUs (AMD EPYC).", "Together these used 22 vCPU-hours."]}}